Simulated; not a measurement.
{"formula": "Ni3S2", "space_group": "R32", "property": "relaxed structure and ground state", "method": {"name": "HSEsol", "program": "dft", "in_general": "The crystal is relaxed with density functional theory in a plane-wave PAW code, using HSEsol, a hybrid of PBEsol with a quarter of exact exchange at short range, with spin. DFT starts from a learned potential's guess (PET-MAD or PET-OMat) where that lies near the starting structure, and from the starting structure too where the guess goes far. A few collinear magnetic orders are tried wherever a moment survives, and the relaxation keeps the starting symmetry unless such an order lowers it. All this is at 0 K, for perfectly ordered crystals, without zero-point energy, spin–orbit coupling, a Hubbard U or long-range dispersion forces. Here r²SCAN relaxes each crystal first and searches its magnetic orders. HSEsol then relaxes it again on a coarser k-mesh, and its energy is corrected to the usual mesh by the change that r²SCAN shows between the two. In HSE06, where we tested it, that leaves an error of about 2 meV per atom in an insulator, and up to 20 in a metal. Where both functionals give a crystal no moments and a gap of over 0.15 eV, and r²SCAN shows that the coarser mesh displaces its structure, that is corrected in the same way.", "caveats": ["Elemental Ni's magnetic order and energy are in doubt, since its d orbitals have several states. In our tests in HSE06, a ferromagnet of lower symmetry lay 0.05 eV per atom below the cubic one that was compared.", "HSEsol keeps HSE06's screening length, which HSE06's authors chose partly by its agreement with 13 solids' measured band gaps."]}, "notes": ["HSEsol began from r²SCAN's result, and ran on a coarser k-mesh. Its energy is corrected to the usual mesh by the change that r²SCAN shows between the two, which in a metal leaves it uncertain by 5 to 20 meV per atom.", "Elemental Ni's magnetic order and energy are in doubt, since its d orbitals have several states. In our tests in HSE06, a ferromagnet of lower symmetry lay 0.05 eV per atom below the cubic one that was compared."], "values": {"volume_Å3_per_atom": 12.63, "density_g_per_cm3": 6.31, "formation_energy_eV_per_atom": -0.469, "band_gap_eV": 0.0, "magnetic_order": "none"}, "structure": {"cell": {"a": 5.613, "c": 6.944}, "sites": [["Ni", "9d", 0.7456, 0, 0], ["S", "6c", 0, 0, 0.2435]], "relaxed_in": "HSEsol", "starting_structure": "a measured one from the Crystallography Open Database", "before_relaxation": {"space_group": "R32", "cell": {"a": 5.746, "c": 7.135}, "sites": [["Ni", "9d", 0.747, 0, 0], ["S", "6c", 0, 0, 0.245]]}}, "measured": ["Measured at an unlisted temperature: a = 5.746 Å and c = 7.135 Å (Fleet, American Mineralogist 62, 341, 1977; COD 9000564). The relaxed volume is 7.1% smaller. In the measured cell, the relaxed fractional coordinates put every atom within 0.02 Å of its measured place."], "notes_on_the_results": {"notes": ["Relaxed Ni₃S₂: space group R32, 5 atoms in the primitive cell, 12.63 Å³ per atom, 6.31 g/cm³", "Neighbours: Ni has 4 S (2 at 2.21 and 2 at 2.22 Å) and 4 Ni (2 at 2.44 and 2 at 2.47 Å). S has 6 Ni (3 at 2.21 and 3 at 2.22 Å).", "Formation energy: −0.469 eV per atom, from ferromagnetic fcc Ni (space group Fm-3m) and orthorhombic S₈ (space group Fddd).", "Magnetism: no moments. No lower state with moments came from a search in r²SCAN, or from a start with high spins in HSEsol. HSEsol wasn't started with opposed spins, with which it often opens a gap in a salt whose d levels are partly filled. So such a state may lie lower.", "r²SCAN had relaxed the crystal to 13.13 Å³ per atom.", "Band gap (HSEsol): none, so it is a metal."]}, "run_times": {"this_calculation": ["The learned potential PET-OMat, first guess at the structure, which DFT may not use (5 atoms): 16 s on 4 vCPUs (Intel Xeon).", "r²SCAN single point, 7 runs (5 atoms): from 4 s (500 k-points, light settings) to 8 s (1,372 k-points) on 4 vCPUs (AMD EPYC), summing to 42 s.", "r²SCAN relaxation (5 atoms, 9×9×9 k-mesh, 7 steps): 9 s on 4 vCPUs (AMD EPYC).", "r²SCAN+U single point, 12 runs: from 4 s (5 atoms, 500 k-points, light settings) to 22 s (10 atoms, 216 k-points, spin-polarised, light settings) on 4 vCPUs (AMD EPYC), summing to 1.8 min.", "r²SCAN+U single point, 2 runs (10 atoms, spin-polarised): 16 s (250 k-points, light settings) and 20 s (9×9×9 k-mesh) on 16 vCPUs.", "r²SCAN+U single point (10 atoms, 6×6×6 k-mesh, spin-polarised, light settings): 69 s on 4 vCPUs (AMD EPYC).", "r²SCAN+U search for the lowest filling of the orbitals (10 atoms, 25 k-points, spin-polarised, light settings): 30 s on 4 vCPUs (AMD EPYC).", "HSEsol single point, 4 runs (5 atoms, 6×6×6 k-mesh): from 19 s to 2.9 min (spin-polarised) on 16 vCPUs, summing to 4.8 min.", "PBEsol+U single point (5 atoms, 50 k-points, spin-polarised): 4 s on 4 vCPUs (AMD EPYC).", "HSEsol relaxation (5 atoms, 6×6×6 k-mesh, 6 steps): 2.5 min on 16 vCPUs (Intel Xeon).", "Together these used 2.4 vCPU-hours."]}}